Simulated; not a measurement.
{"material": "amorphous Dy₀.₆Zr₀.₄O₁.₇ on GaN", "family": "amorphous insulators on GaN and silicon carbide", "design": {"channel": "GaN", "host": "Dy", "guest": "Zr", "share": 0.4, "nitrogen": 0}, "what": "band alignment of amorphous Dy₀.₆Zr₀.₄O₁.₇ on GaN(0001)", "method": "The line-up is the mean of 10 stacks in r²SCAN, and the insulator's edges are the median of 6 vibrating cells in dielectric-dependent PBE0. All were quenched with the learned potential PET-MAD. The channel's edges are HSE06's, with spin–orbit coupling. The code is our DFT code, but for the channel's lattice and spin–orbit shift and the permittivity, which are VASP's. The interfaces are abrupt, with no interlayer. A stack has a gap if r²SCAN gives it over 0.3 eV at its one k-point. The others are averaged in, and the barriers are unsound if they are the majority. The optical permittivity is from r²SCAN in VASP.", "check_against_measurements": {"summary": "Barriers for holes were compared with 18 photoemission values from three groups, mostly of simple oxides on GaN. A change of insulator within one group's values was 0.63 eV off, against 1.03 eV for predicting no change, but among the metal oxides alone it was hardly better than predicting no change. Barriers for electrons failed the same check (1.6 eV off, no better than no change), and oxynitrides, the interface's own dipole and the other properties are unchecked.", "properties": {"barrier for holes": {"bar": "missed, with an error in a change of 0.63 eV, where 0.5 was allowed and predicting no change gives 1.03", "least_change_taken_as_resolved": "0.65 eV"}}, "failed": {"barrier for electrons": "an error in a change of 1.63 eV, against a bar of 0.50 and 1.60 for predicting no change"}}, "known_limit": "Against 12 measured cases on GaN and SiC, ten of this method's conduction edges were within about 0.8 eV, as often high as low. MgO's was about 3 eV too low, and that of an oxide of Al and Ti 1.5 eV too high. So a change in the barrier for electrons between insulators was no better than predicting none. Where our DFT code holds a lanthanide's 4f shell in the core, it uses pslibrary's PAW files with an added f projector. That projector was set by agreement with VASP, so a repeat in VASP isn't wholly independent.", "caveats": ["The learned potential treated Dy as Y. DFT has Dy with its 4f shell in the core, so the edges leave out any 4f levels.", "By our own rule, a cell is partly crystallised if its cations' strongest Bragg peak is over half a perfect crystal's. Glassy ones have 0.15 to 0.4 of it, and some lie between.", "The hybrid's gaps of these glasses can miss those of real films by about 2 eV either way. Silica's is 9.9 eV against a measured 8.9 (Afanas'ev and Stesmans, 2000), and MgO's barriers on GaN are 2.3 eV for holes and 0.1 for electrons, against a measured 1.2 and 2.8 (Supardan and colleagues, 2019)."], "percent_of_stacks_with_a_gap": 100.0, "channel_gap_ev": 3.154, "values": {"electron_barrier_ev": 1.304, "hole_barrier_ev": 1.328, "insulator_gap_ev": 5.785, "density_g_cm3": 6.943, "optical_permittivity": 4.029}, "standard_errors_of_sampling": {"electron_barrier_ev": 0.107, "hole_barrier_ev": 0.102, "insulator_gap_ev": 0.074, "density_g_cm3": 0.042, "optical_permittivity": 0.026}, "partly_crystallised_but_counted_with_the_rest": {"stacks": "1 of 10", "cells_of_the_glass": "1 of 6"}, "definitions": "The barrier for holes is the channel's valence edge less the insulator's, and that for electrons is the insulator's conduction edge less the channel's. By our own rule, the glass's valence edge passes over one filled level for every 20 anions, which in oxides usually puts it 0.2 to 0.7 eV under the highest, and with nitrogen can put it further. Its conduction edge passes over up to as many empty levels that are spread over fewer than ten atoms.", "run_times": ["r²SCAN and HSE06 on the channel's crystal in our DFT code (4 atoms): 11 s on 16 vCPUs (Intel Xeon).", "melt, quench and vibrations of the glass with PET-MAD, 6 runs (100 atoms): 1,843 to 2,062 s each on 4 vCPUs (AMD EPYC).", "r²SCAN relaxation of the glass in our DFT code, 6 runs (100 atoms): 295 to 882 s each on 16 vCPUs (Intel Xeon).", "levels of the glass in our DFT code, once with HSE06 and twice with dielectric-dependent PBE0, 6 runs (100 atoms): 363 to 774 s each on 16 vCPUs (Intel Xeon).", "melt and quench of the insulator on the channel with PET-MAD, 10 runs (285 atoms): 1,331 to 2,233 s each on 16 vCPUs (AMD EPYC).", "r²SCAN relaxation of the stack in our DFT code, 10 runs (375 atoms): 444 to 1,521 s each on 16 vCPUs (Intel Xeon)."]}